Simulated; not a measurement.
{"formula": "La8CoNiIr2", "space_group": "Cmmm", "property": "Mössbauer parameters", "of": {"nucleus": "193Ir"}, "method": {"name": "r²SCAN", "program": "dft", "known_error": "These runs use's own PAW data, which differ from the ground state's."}, "notes": ["Spin–orbit coupling is left out, which can move the gradients at and beside Ir. In our tests it moved some heavy elements' by next to nothing, and Bi's in Bi₂Se₃ by over half.", "The remaining notes are on the crystal's structure and ground state.", "r²SCAN puts the magnetic metals Cr, Fe and Co too low in energy beside many of their compounds, so one that has been made can seem unstable, most of all where that element is among its competing phases."], "values": {"sites": {"Ir": {"isomer_shift_mm_per_s": 3.82, "quadrupole_splitting_mm_per_s": -4.24, "Vzz_1e21_V_per_m2": -27.0, "asymmetry": 0.34, "Vzz_axis": "along a (towards a neighbouring La)"}}}, "structure": {"cell": {"a": 9.458, "b": 9.85, "c": 8.438}, "sites": [["La", "4i", 0, 0.3081, 0], ["La", "4j", 0, 0.3107, 0.5], ["La", "8o", 0.1845, 0, 0.2431], ["Co", "2a", 0, 0, 0], ["Ni", "2d", 0, 0, 0.5], ["Ir", "4l", 0, 0.5, 0.2502]], "relaxed_in": "r²SCAN", "starting_structure": "a calculated one from the Alexandria database"}, "ground_state": {"method": "r²SCAN", "program": "dft", "energy_above_hull_meV_per_atom": 55, "magnetic_order": "none"}, "notes_on_the_results": {"notes": ["The parameters are for atoms at rest. Velocities are for the γ ray of 73 keV. The splitting has the sign of eQVzz, for the ground level's tabulated quadrupole moment Q of +751 mb (Stone, IAEA, INDC(NDS)-0833, 2021).", "By Löwdin's projections in the DFT code, Ir's d orbitals hold 8.09 electrons, and dxy + dx²−y² − (dxz + dyz)/2 − dz² is 0.00, with z along the axis of Vzz. These counts move charge from anions to cations, so they compare only between sites with like neighbours, and to about 0.03 electron. A positive imbalance makes Vzz more positive, but uneven p orbitals, which aren't counted, often outweigh it.", "The isomer shift is against Ir metal, from the density at the nucleus by a straight line that is fitted to the measured shifts of 7 sites. So few sites make the known error itself unsure, and five of them are complex ions, which we calculated in salts of our own choice."]}, "run_times": {"this_property": ["r²SCAN single point with electric field gradients (12 atoms, 500 k-points): 80 s on 4 vCPUs (Intel Xeon).", "r²SCAN single point with electric field gradients on a coarser k-mesh as a check (12 atoms, 240 k-points): 84 s on 4 vCPUs (Intel Xeon).", "r²SCAN single point (12 atoms, 240 k-points): 24 s on 16 vCPUs (AMD EPYC).", "Together these used 17 vCPU-minutes."]}}